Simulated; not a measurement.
{"formula": "Au2InBi", "space_group": "R-3m", "property": "Mössbauer parameters", "of": {"nucleus": "197Au"}, "method": {"name": "r²SCAN", "program": "dft", "known_error": "Those of linear gold(I) were 11 to 38% too small, and those of square-planar gold(III) up to 1.9 mm/s off, most of all where the measured one is near zero."}, "notes": ["Spin–orbit coupling is left out, which can move the gradients at and beside Au, In and Bi. In our tests it moved some heavy elements' by next to nothing, and Bi's in Bi₂Se₃ by over half.", "The line was fitted to shifts from −1.47 to +2.45 mm/s, so one outside that range may be further off."], "caution": "The crystal's structure or ground state is in some doubt; see the notes after the results.", "values": {"sites": {"Au": {"isomer_shift_mm_per_s": null, "quadrupole_splitting_mm_per_s": 0.23, "Vzz_1e21_V_per_m2": 2.16, "asymmetry": 0, "Vzz_axis": "along c"}}}, "structure": {"cell": {"a": 4.203, "c": 18.818}, "sites": [["Au", "6c", 0, 0, 0.2566], ["In", "3a", 0, 0, 0], ["Bi", "3b", 0, 0, 0.5]], "relaxed_in": "r²SCAN", "starting_structure": "a calculated one from the Alexandria database"}, "ground_state": {"method": "r²SCAN", "program": "dft", "energy_above_hull_meV_per_atom": 70, "magnetic_order": "none"}, "notes_on_the_results": {"notes": ["The parameters are for atoms at rest. Velocities are for the γ ray of 77.3 keV. The splitting has the sign of eQVzz, for the ground level's tabulated quadrupole moment Q of +547 mb (Stone, IAEA, INDC(NDS)-0833, 2021).", "At Au the isomer shift comes out as +4.59 mm/s.", "By Löwdin's projections in the DFT code, Au's d orbitals hold 9.66 electrons, and dxy + dx²−y² − (dxz + dyz)/2 − dz² is −0.02, with z along the axis of Vzz. These counts move charge from anions to cations, so they compare only between sites with like neighbours, and to about 0.03 electron. A positive imbalance makes Vzz more positive, but uneven p orbitals, which aren't counted, often outweigh it.", "The isomer shift is against a source in Pt, from the density at the nucleus by a straight line that is fitted to the measured shifts of 12 sites. It misses those by nearly a fifth of their range, so the shift isn't given as a value.", "The remaining notes are on the crystal's structure and ground state.", "The crystal lies 70 meV per atom above another structure of this formula, one built by analogy with a form of Au₂SnBi, in space group Pmmn."]}, "run_times": {"this_property": ["r²SCAN single point with electric field gradients (4 atoms, 10,976 k-points): 3.8 min on 4 vCPUs (Intel Xeon).", "r²SCAN single point with electric field gradients on a coarser k-mesh as a check (4 atoms, 5,324 k-points): 69 s on 4 vCPUs (Intel Xeon).", "r²SCAN single point (4 atoms, 2,048 k-points): 42 s on 4 vCPUs (Intel Xeon).", "Together these used 23 vCPU-minutes."]}}